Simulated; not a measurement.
{"material": "Rh(001) on LaAlO₃(11−20) (rhombohedral perovskite structure)", "family": "metal films on oxides and halides", "design": {"metal": "Rh(001)", "substrate": "LaAlO3(11-20)"}, "interface": "Rh(001) on LaAlO₃(11−20) (rhombohedral perovskite structure)", "metal_structure": "fcc", "model": "A clean film on a clean face, at 0 K. It is strained to a common cell with at least six of its atoms to a layer, and never to a smaller one or a multiple of that, even where the two lattices match, so it usually meets the face at many different sites. The work of adhesion is the work to part them, or twice the metal's surface energy if that is less. The contact angle follows from it by the Young–Dupré equation.", "method": "r²SCAN+rVV10 with PAW at 450 eV, in the DFT code. The learned potential PET-MAD searched for the face's reconstruction and the film's placing, and DFT relaxed the lowest that it found, with the ceramic's lower half held and the film's outer layers rigid. There is no dipole correction. Each material's crystal and surface energy, and an insulator's band edges, were calculated once beforehand, and aren't among this design's timed runs.", "check_against_measurements": {"summary": "The work of adhesion was compared with published wetting, mostly read at second hand (Harding 1970, Ogino 1973, Li 1992, Gladkikh 2015, and others). Nearly all is of liquid drops, whose works were divided by 0.78, the median ratio of the liquids' measured tensions to the calculated surface energies. On 46 pairs, changes were 0.73 J/m² off, against 0.84 for predicting none, but changes of substrate alone were no better than predicting none, and Fe, Co and Ni on silica came out about 1 J/m² too low. So the least change is supported only for a change of metal. A single contact angle, fitted to all pairs, does better, at 0.60. Pairs that reacted in the laboratory were left out, though some are allowed here, such as Ti on MgO. The angle was not scored, and the height and the barrier are unchecked. Three pairs that were found later, on Y₂O₃ and BaTiO₃, were missed by 0.4 to 0.6 J/m², and leave those figures nearly as they are. Only 16 of the listed crystals were compared, so the rest are unchecked, as are films of Sb, Bi and compounds.", "properties": {"work of adhesion": {"bar": "missed, with an error in a change of 0.73 J/m² where at most 0.45 was allowed, and 73% of signs right where 80% were needed", "least_change_taken_as_resolved": "0.8 J/m²"}}, "failed": {"a work of adhesion's change between two substrates": "an error in a change of 0.68 J/m², against a bar of 0.45 and 0.60 for predicting no change"}}, "known_limit": "The work to part is the strained film's, while the metal's surface energy is the unstrained one. The contact angle, the cap on the work of adhesion and any interface energy therefore mix the two, and may be biased where the strain changes the film's area by over 5%, as it does in this cell. The size of that bias wasn't calculated.", "work_of_adhesion_J_per_m2": 1.72, "work_to_part_J_per_m2": 1.72, "work_to_part_before_sides_relax_J_per_m2": 1.99, "work_to_part_by_PET_MAD_J_per_m2": 1.18, "given_back_as_sides_relax_J_per_m2": {"film": 0.03, "ceramic": 0.24}, "contact_angle_degrees": 116, "metal_surface_energy_J_per_m2": 3.08, "ceramic_surface_energy_mean_of_both_faces_J_per_m2": 1.86, "first_layer_above_highest_ceramic_atom_angstrom": 1.75, "first_layer_to_nearest_ceramic_atom": {"Rh–O": {"least_angstrom": 2.0, "mean_angstrom": 2.67, "film_atoms": 6, "film_atoms_near_the_least": 3, "near_means_within_angstrom": 0.35}, "Rh–La": {"least_angstrom": 3.16, "mean_angstrom": 3.37, "film_atoms": 6, "film_atoms_near_the_least": 4, "near_means_within_angstrom": 0.35}, "Rh–Al": {"least_angstrom": 3.27, "mean_angstrom": 3.47, "film_atoms": 6, "film_atoms_near_the_least": 6, "near_means_within_angstrom": 0.35}}, "in_the_top_angstrom_of_a_cell_of_the_bare_face": "3 O and 2 La", "area_angstrom2": 40.4, "film_principal_strains": [-0.0025, -0.0588], "angle_as_laid_between_film_shortest_in_plane_bond_and_face_shortest_repeat_degrees": 0.0, "k_mesh": [5, 4, 1], "electron_barrier_with_HSE06_edges_eV": 2.06, "ceramic_HSE06_gap_on_its_mesh_eV": 5.29, "barrier_range_over_the_middle_atoms_eV": 0.33, "barrier_definition": "The bulk's HSE06 conduction edge, lined up on the electrostatic potential at the slab's middle atoms, less the slab's r²SCAN+rVV10 Fermi level. The range is the span of those atoms' line-ups. That span is between single sites of a thin, relaxed slab, and isn't the mean's error. In 173 test designs the innermost atoms alone moved the mean by at most about 0.25 eV.", "bulk_HSE06_and_r2SCAN_edges_seconds_on_16_CPUs": 36, "crystals": ["LaAlO₃ is indexed in R-3c, with a = 5.353 Å, c = 13.077 Å, as DFT relaxed it. It started from the Crystallography Open Database's entry 1521190, which PET-MAD relaxed first."], "structure_relaxed_by_PET_MAD": {"cell_angstrom": [[-0.014, 5.344, 0.0], [-7.564, 0.0, 0.0], [0.0, 0.0, 28.751]], "elements": ["O", "O", "O", "La", "La", "Al", "Al", "O", "O", "O", "O", "O", "O", "La", "La", "Al", "Al", "O", "O", "O", "O", "O", "O", "La", "La", "Al", "Al", "O", "O", "O", "O", "O", "O", "La", "La", "Al", "Al", "O", "O", "O", "Rh", "Rh", "Rh", "Rh", "Rh", "Rh", "Rh", "Rh", "Rh", "Rh", "Rh", "Rh", "Rh", "Rh", "Rh", "Rh", "Rh", "Rh", "Rh", "Rh", "Rh", "Rh", "Rh", "Rh"], "positions_angstrom": [[-3.806, 1.671, 5.5], [-7.553, 3.668, 5.5], [-1.905, 5.341, 6.412], [-1.898, 2.67, 6.418], [-5.68, 2.669, 6.457], [-0.032, 5.124, 6.594], [-3.764, 0.216, 6.594], [-5.687, 5.342, 6.539], [-3.74, 3.911, 7.615], [-0.057, 1.429, 7.616], [-0.078, 4.144, 8.091], [-3.719, 1.197, 8.091], [-5.68, 2.671, 9.063], [-5.687, 5.342, 9.209], [-1.904, 5.342, 9.22], [-3.802, 2.677, 9.187], [-7.558, 2.665, 9.187], [-1.898, 2.671, 9.292], [-7.461, 1.261, 10.464], [-3.898, 4.082, 10.464], [-7.468, 3.933, 10.614], [-3.891, 1.41, 10.614], [-1.9, 5.345, 11.79], [-1.895, 2.667, 11.846], [-5.678, 2.672, 11.843], [-7.561, 5.347, 11.894], [-3.794, -0.014, 11.884], [-5.687, 5.342, 12.003], [-3.729, 3.841, 12.99], [-0.06, 1.449, 13.067], [-3.736, 1.173, 13.444], [-0.051, 4.157, 13.465], [-5.676, 2.662, 14.429], [-5.677, 5.367, 14.628], [-1.91, 5.368, 14.666], [-3.774, 2.754, 14.454], [-0.013, 2.597, 14.479], [-1.894, 2.661, 14.536], [-7.538, 1.241, 15.741], [-3.809, 4.247, 15.489], [-11.35, 6.668, 17.407], [-8.856, 6.628, 17.476], [-13.836, 6.642, 17.458], [-11.36, 9.327, 17.459], [-8.807, 9.3, 17.533], [-13.912, 9.308, 17.529], [-12.615, 7.977, 19.375], [-10.102, 7.976, 19.378], [-7.574, 7.966, 19.454], [-12.609, 5.324, 19.394], [-10.091, 5.321, 19.395], [-7.567, 5.3, 19.416], [-11.353, 6.641, 21.357], [-8.832, 6.641, 21.357], [-13.875, 6.641, 21.357], [-11.36, 9.312, 21.357], [-8.839, 9.312, 21.357], [-13.882, 9.312, 21.357], [-12.617, 7.977, 23.251], [-10.096, 7.977, 23.251], [-7.575, 7.977, 23.251], [-12.611, 5.305, 23.251], [-10.089, 5.305, 23.251], [-7.568, 5.305, 23.251]]}, "structure_relaxed_by_DFT": {"cell_angstrom": [[-0.014, 5.344, 0.0], [-7.564, 0.0, 0.0], [0.0, 0.0, 28.751]], "elements": ["O", "O", "O", "La", "La", "Al", "Al", "O", "O", "O", "O", "O", "O", "La", "La", "Al", "Al", "O", "O", "O", "O", "O", "O", "La", "La", "Al", "Al", "O", "O", "O", "O", "O", "O", "La", "La", "Al", "Al", "O", "O", "O", "Rh", "Rh", "Rh", "Rh", "Rh", "Rh", "Rh", "Rh", "Rh", "Rh", "Rh", "Rh", "Rh", "Rh", "Rh", "Rh", "Rh", "Rh", "Rh", "Rh", "Rh", "Rh", "Rh", "Rh"], "positions_angstrom": [[-3.806, 1.671, 5.5], [-7.553, 3.668, 5.5], [-1.905, 5.341, 6.412], [-1.898, 2.67, 6.418], [-5.68, 2.669, 6.457], [-0.032, 5.124, 6.594], [-3.764, 0.216, 6.594], [-5.687, 5.342, 6.539], [-3.74, 3.911, 7.615], [-0.057, 1.429, 7.616], [-0.078, 4.144, 8.091], [-3.719, 1.197, 8.091], [-5.68, 2.671, 9.063], [-5.687, 5.342, 9.209], [-1.904, 5.342, 9.22], [-3.802, 2.677, 9.187], [-7.558, 2.665, 9.187], [-1.898, 2.671, 9.292], [-7.461, 1.261, 10.464], [-3.898, 4.082, 10.464], [-7.468, 3.933, 10.614], [-3.891, 1.41, 10.614], [-1.9, 5.344, 11.781], [-1.894, 2.665, 11.854], [-5.678, 2.668, 11.85], [-7.561, 5.347, 11.89], [-3.796, -0.012, 11.884], [-5.688, 5.342, 11.996], [-3.731, 3.843, 12.985], [-0.06, 1.447, 13.062], [-3.738, 1.172, 13.443], [-0.052, 4.152, 13.454], [-5.679, 2.659, 14.421], [-5.693, 5.354, 14.611], [-1.901, 5.351, 14.646], [-3.775, 2.765, 14.443], [-0.018, 2.588, 14.476], [-1.897, 2.664, 14.522], [-7.546, 1.255, 15.743], [-3.814, 4.246, 15.488], [-11.351, 6.681, 17.509], [-8.857, 6.661, 17.462], [-13.841, 6.659, 17.456], [-11.362, 9.33, 17.472], [-8.821, 9.331, 17.533], [-13.901, 9.326, 17.534], [-12.621, 7.993, 19.403], [-10.092, 7.993, 19.402], [-7.574, 7.995, 19.456], [-12.614, 5.334, 19.413], [-10.086, 5.333, 19.412], [-7.567, 5.323, 19.422], [-11.352, 6.659, 21.38], [-8.831, 6.659, 21.38], [-13.873, 6.659, 21.38], [-11.359, 9.331, 21.38], [-8.838, 9.331, 21.38], [-13.88, 9.331, 21.38], [-12.616, 7.995, 23.274], [-10.095, 7.995, 23.274], [-7.574, 7.995, 23.274], [-12.609, 5.324, 23.274], [-10.088, 5.324, 23.274], [-7.567, 5.324, 23.274]]}, "run_times": ["search of a film's placings with PET-MAD (64 atoms): 98 s on 16 vCPUs (AMD EPYC).", "r²SCAN+rVV10 relaxation of a slab, 5 runs (24 to 64 atoms): 21 to 195 s each on 16 vCPUs (AMD EPYC, Intel Xeon).", "r²SCAN+rVV10 levels of a slab (64 atoms): 64 s on 16 vCPUs (AMD EPYC)."]}